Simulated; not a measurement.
{"formula": "SrZr(AsO4)2", "space_group": "P-3m1", "property": "band gap", "method": {"name": "HSE06, without phonons or spin–orbit coupling, but for the values that name the coupling", "program": "dft", "known_error": "In our tests on crystals other than halides to which it gave 4 to 6 eV, HSE06 missed 14 measured band gaps by 0.4 eV on average, nearly always too narrow, and 28 edges of absorption by as much, either way."}, "values": {"band_gap_eV": 5.35, "gap_type": "indirect", "valence_top_at": "K", "conduction_bottom_at": "Γ", "least_direct_gap_eV": 5.45, "least_direct_gap_at": "Γ", "band_gap_with_spin_orbit_eV": 5.35}, "structure": {"cell": {"a": 5.471, "c": 7.047}, "sites": [["Sr", "1a", 0, 0, 0], ["Zr", "1b", 0, 0, 0.5], ["As", "2d", "1/3", "2/3", 0.225], ["O", "2d", "1/3", "2/3", 0.9912], ["O", "6i", 0.1668, 0.8332, 0.3112]], "relaxed_in": "r²SCAN", "starting_structure": "a calculated one from the Alexandria database"}, "ground_state": {"method": "r²SCAN", "program": "dft", "energy_above_hull_meV_per_atom": 46, "band_gap_eV": 4.2, "magnetic_order": "none"}, "notes_on_the_results": {"notes": ["Spin–orbit coupling doesn't change the gap in r²SCAN on this structure, and so is taken not to change HSE06's.", "The remaining notes are on the crystal's structure and ground state.", "The crystal's relaxation began in space group P-3 with 12 atoms in the primitive cell, and ended within 0.03 Å of the higher symmetry of space group P-3m1."]}, "run_times": {"this_property": ["HSE06 single point with band energies (12 atoms, 36 k-points, bands at 2 k-points): 16 s on 16 vCPUs (AMD EPYC).", "r²SCAN+SOC single point with band energies (12 atoms, 72 k-points, with a search for the band edges over many further k-points): 11 s on 16 vCPUs (AMD EPYC).", "Together these used 7.2 vCPU-minutes.", "Of these, the runs added for a study of the band edges with spin–orbit coupling (methods run: r²SCAN+SOC) used 2.9 vCPU-minutes.", "A calculation may also rest on runs that weren't added for it."]}}